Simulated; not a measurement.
{"formula": "Ag2CdSiSe4", "space_group": "I-42m", "property": "point defect", "of": {"defect": "N on Se's site"}, "method": {"name": "HSE06 supercell at one k-point, with the atoms held where r²SCAN+rVV10 left them after a search in PBEsol, and corrected for its size", "program": "VASP 6.6.1, with our DFT code for the band gap and the permittivities, and pydefect 0.10.1 for the correction", "known_error": "Only two deep acceptors' levels were checked, which were 0.06 and 0.13 eV deeper than measured."}, "notes": ["Charges from +1 to −1 were calculated, in a supercell of 48 atoms whose images lie 11.0 Å apart. There, at one mean-value k-point, away from Γ, VASP relaxed nine defect structures with PBEsol, and then, with r²SCAN+rVV10, the best at each charge that the defect held. A relaxation stops, often at its first step in the second functional, once it is predicted to gain under 4 meV more in the first or 8 meV in the second, and that gain is counted. One that runs out of steps may have up to 50 meV left. The size correction (after Kumagai and Oba) uses a static permittivity of 9.1 to 10.7 by axis.", "Only the nearest neighbours are listed, so longer bonds may be left out.", "The remaining notes are on the crystal's structure and ground state.", "Another structure of this formula, one from our own calculations in space group I-4, lies 12 meV per atom below the crystal.", "r²SCAN+rVV10 puts Cu's and Ag's filled d levels too high, so such a compound's gap is typically 0.6 to 1.1 eV too narrow, and can close."], "caution": "Some of these results are doubtful; see the notes after them.", "structure": {"cell": {"a": 5.805, "c": 12.01}, "sites": [["Ag", "4d", 0, 0.5, 0.25], ["Cd", "2a", 0, 0, 0], ["Si", "2b", 0, 0, 0.5], ["Se", "8i", 0.2217, 0.2217, 0.3846]], "relaxed_in": "r²SCAN+rVV10", "starting_structure": "a calculated one, made by putting other elements into a structure from the Materials Project or the Crystallography Open Database and relaxing it with the learned potential PET-OMat"}, "values": {"host_band_gap_eV": 1.4, "stable_charges": [0, -1], "transition_levels": [{"charges": "0/-1", "above_valence_band_eV": null, "below_conduction_band_eV": null}]}, "ground_state": {"method": "r²SCAN+rVV10", "program": "our DFT code", "energy_above_hull_meV_per_atom": 30, "magnetic_order": "none"}, "notes_on_the_results": {"notes": ["VASP then ran HSE06 on three of the defect's structures and on the perfect cell, with the atoms held. Those are the states that were stable in r²SCAN or might become so, and the hybrid hasn't tested any other charge. The valence-band top is the perfect cell's highest level, moved by r²SCAN's step from its k-point to the true top, and the gap of 1.4 eV is HSE06's by our DFT code.", "A carrier that is widely spread in r²SCAN isn't shown to be localised in the hybrid. In so small a cell its exchange with itself and the size correction then make its level too deep, so that isn't settled. In our tests such acceptors came out 0.15 to 0.35 eV deeper than measured.", "As the Fermi level rises through the gap, the defect's charge goes from 0 to −1. (0/−1) isn't settled, and came out 0.22 eV above the valence-band top and 1.18 eV below the conduction-band bottom. No positive state was found to be stable in the gap (though the crossing (+1/0) lies only 0.28 eV inside the valence band).", "Counting from the valence-band top, the study from r²SCAN+rVV10's energies, in the same gap, has (0/−1) at 0.08 eV. Not all of that study's levels are settled.", "At a charge of −1, it has 1 Si at 1.67 Å, 1 Cd at 2.20 Å and 2 Ag at 2.22 Å, where Se had 1 Si at 2.29 Å, 2 Ag at 2.62 Å and 1 Cd at 2.67 Å, and lies 0.3 Å off the site. At a charge of 0, with one unpaired electron and 54% of the atoms' spin on one N and two Ag, it has 1 Si at 1.69 Å, 2 Ag at 2.18 Å and 1 Cd at 2.26 Å, where Se had 1 Si at 2.29 Å, 2 Ag at 2.62 Å and 1 Cd at 2.67 Å, and lies 0.4 Å off the site, and 2 Ag atoms have moved 0.8 Å towards the defect's site."]}, "run_times": {"this_property": ["Our DFT code, r²SCAN single point, 2 runs (8 atoms): 8 s (200 k-points) and 9 s (75 k-points) on 4 vCPUs.", "Our DFT code, r²SCAN single point with band energies, 3 runs (8 atoms): from 7 s (5×5×5 k-mesh, bands at 4 k-points) to 16 s (147 k-points, bands at 71 k-points) on 4 vCPUs, summing to 34 s.", "Our DFT code, HSE06 single point with band energies (8 atoms, 75 k-points, bands at 2 k-points): 79 s on 16 vCPUs (Intel Xeon).", "Our DFT code, r²SCAN DFPT Γ-point phonons, permittivity and Born charges with their ground state (8 atoms, 147 k-points, 8×8×8 k-mesh for the density and further k-points of its own for the field's response): 8.8 min on 4 vCPUs (Intel Xeon Platinum 8259CL).", "pydefect, finite-size charge corrections, 14 runs: 1 to 5 s each on 4 vCPUs, summing to 34 s.", "Its runs, timed or not, include those on the perfect crystal, and the semilocal search for the defect's structures."]}}